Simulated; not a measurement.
{"formula": "CsMnGa2(PO4)3·2H2O", "space_group": "C2/c", "property": "phonon spectrum", "method": {"name": "harmonic phonons by finite displacements in r²SCAN+U", "program": "The DFT code for the forces and phonopy 4.13 for the interpolation, with our own scripts for the force constants and sums", "known_error": "In our tests of r²SCAN on magnetic insulators, mostly with a U, the highest optical frequency at Γ, without any longitudinal shift, was typically 1% from the measured one and at worst 35% (17 crystals), and the entropy, which lacks the spins' part, up to 22% too low (4)."}, "notes": ["The force constants are from frozen waves at 6 distinct wavevectors, on a superlattice that is at least 17 Å across.", "The LO–TO splitting is from Born charges and ε∞ found by perturbation theory with PBEsol+U, on the crystal as relaxed in PBEsol+U, with a U of 3.9 eV on Mn, so the longitudinal modes and the highest frequency are less sure than the rest.", "The optical frequencies at Γ are without the shift of the longitudinal modes.", "The sums over the modes are given whether or not the crystal survives to each temperature, and leave out anharmonicity, thermal expansion and the spins' part.", "An instability between the calculated wavevectors could be missed, as could a weak one to a uniform strain.", "The Debye temperature is that of a Debye spectrum with the same mean frequency, and can lie far from the usual one, which rests on the sound waves.", "The dispersion's lines are in the reciprocal axes of the conventional cell, and run from Γ up to the wave that doubles the primitive cell. A point with * is interpolated, which is least sure for the lowest branches, and can make a real mode imaginary. At ζ = 0 the longitudinal modes have their shift for that direction. Only the lowest and the highest modes are listed, and … stands for the rest.", "Wavevectors q are in the reciprocal axes of the conventional cell.", "The remaining notes are on the crystal's structure and ground state.", "In our tests on oxides of divalent Mn or Ni, the gap in r²SCAN with a U was mostly too narrow, by up to 1.8 eV.", "r²SCAN+U can choose the wrong magnetic order, or give one to a crystal that really has none."], "caution": "The crystal's structure or ground state is in some doubt; see the notes after the results.", "values": {"has_imaginary_modes": false, "highest_frequency_cm-1": 3585, "optical_frequencies_at_gamma_cm-1": [48, 53, 53, 60, 62, 83, 90, 97, 104, 106, 110, 111, 115, 119, 122, 124, 128, 128, 147, 150, 150, 151, 151, 156, 158, 162, 164, 166, 170, 173, 174, 176, 179, 183, 189, 191, 199, 200, 205, 208, 218, 222, 225, 227, 229, 231, 238, 248, 248, 258, 267, 271, 273, 290, 294, 294, 302, 325, 331, 332, 335, 336, 353, 369, 382, 400, 405, 413, 418, 423, 426, 426, 432, 439, 445, 481, 482, 487, 491, 510, 510, 516, 523, 538, 542, 543, 544, 546, 548, 549, 558, 563, 569, 575, 576, 593, 597, 603, 623, 652, 656, 659, 664, 689, 689, 700, 701, 735, 735, 745, 745, 955, 963, 972, 977, 987, 993, 997, 999, 1006, 1006, 1010, 1029, 1037, 1042, 1049, 1064, 1067, 1104, 1107, 1129, 1142, 1144, 1144, 1147, 1634, 1634, 1645, 1646, 3490, 3491, 3496, 3500, 3550, 3555, 3556, 3565], "highest_longitudinal_frequency_at_gamma_cm-1": 3585, "frequencies_at_zone_boundary_cm-1": {"q = (1, 0, 0)": [41, 48, 49, 53, 59, 66, 68, 74, 81, 91, 97, 98, 106, 106, 107, 110, 112, 112, 124, 133, 138, 142, 144, 146, 150, 155, 156, 160, 160, 165, 167, 169, 171, 177, 177, 180, 183, 183, 188, 194, 201, 214, 215, 217, 221, 225, 233, 233, 237, 238, 241, 242, 256, 259, 267, 286, 295, 296, 308, 325, 326, 330, 338, 340, 343, 360, 365, 375, 398, 407, 409, 413, 426, 426, 429, 433, 435, 445, 481, 483, 487, 488, 513, 517, 518, 526, 535, 538, 546, 548, 549, 550, 552, 557, 559, 566, 574, 578, 585, 597, 610, 622, 656, 658, 659, 673, 678, 683, 704, 713, 738, 739, 743, 745, 971, 973, 974, 974, 995, 995, 998, 1000, 1004, 1006, 1007, 1031, 1031, 1050, 1053, 1066, 1080, 1104, 1121, 1132, 1143, 1152, 1153, 1159, 1633, 1638, 1644, 1647, 3493, 3495, 3496, 3500, 3550, 3555, 3558, 3568], "q = (1/2, 1/2, 0)": [44, 46, 50, 51, 55, 69, 74, 79, 80, 87, 94, 99, 106, 108, 111, 113, 116, 120, 124, 125, 130, 135, 140, 147, 152, 154, 156, 159, 160, 165, 168, 170, 171, 178, 178, 184, 187, 190, 192, 196, 200, 204, 213, 215, 218, 223, 225, 231, 237, 241, 246, 248, 252, 257, 264, 286, 286, 295, 309, 318, 326, 330, 331, 337, 339, 358, 370, 386, 396, 411, 416, 417, 422, 425, 427, 437, 438, 443, 485, 485, 487, 489, 512, 513, 522, 524, 535, 536, 541, 544, 548, 552, 557, 557, 561, 569, 569, 574, 603, 604, 607, 607, 655, 655, 676, 680, 682, 687, 691, 704, 739, 741, 742, 743, 958, 971, 974, 975, 993, 994, 997, 1003, 1004, 1004, 1029, 1029, 1031, 1036, 1059, 1067, 1077, 1102, 1127, 1140, 1144, 1146, 1151, 1155, 1634, 1635, 1645, 1646, 3492, 3492, 3496, 3500, 3552, 3554, 3566, 3570], "q = (1/2, 1/2, 1/2)": [46, 49, 51, 52, 67, 68, 74, 75, 85, 88, 94, 96, 106, 106, 108, 114, 118, 119, 123, 127, 138, 139, 142, 143, 145, 150, 154, 160, 163, 166, 171, 173, 176, 177, 179, 184, 185, 186, 194, 196, 203, 203, 209, 214, 218, 220, 231, 232, 236, 237, 242, 251, 262, 262, 269, 275, 293, 294, 308, 318, 325, 331, 334, 337, 343, 352, 383, 387, 391, 395, 411, 425, 427, 429, 430, 434, 434, 436, 482, 484, 486, 493, 510, 515, 521, 524, 537, 538, 546, 547, 549, 550, 554, 554, 561, 564, 584, 587, 588, 588, 609, 619, 651, 658, 674, 683, 683, 689, 689, 699, 740, 741, 743, 744, 965, 965, 973, 978, 993, 995, 998, 1004, 1007, 1012, 1020, 1022, 1034, 1047, 1050, 1070, 1083, 1104, 1128, 1133, 1136, 1142, 1152, 1159, 1634, 1636, 1645, 1645, 3492, 3493, 3495, 3499, 3553, 3554, 3564, 3568], "q = (1, 0, 1/2)": [48, 48, 50, 50, 64, 64, 76, 76, 85, 85, 90, 90, 107, 107, 115, 115, 118, 118, 127, 127, 135, 135, 138, 138, 144, 144, 156, 156, 162, 162, 170, 170, 173, 173, 180, 180, 188, 188, 196, 196, 204, 204, 212, 212, 225, 225, 237, 237, 246, 246, 252, 252, 259, 259, 273, 273, 293, 293, 310, 310, 333, 333, 338, 338, 352, 352, 376, 376, 390, 390, 413, 413, 426, 426, 431, 431, 437, 437, 483, 483, 487, 487, 514, 514, 522, 522, 542, 542, 544, 544, 548, 548, 554, 554, 566, 566, 579, 579, 600, 600, 606, 606, 656, 656, 668, 668, 681, 681, 709, 709, 735, 735, 747, 747, 969, 969, 979, 979, 995, 995, 1001, 1001, 1009, 1009, 1024, 1024, 1030, 1030, 1055, 1055, 1097, 1097, 1127, 1127, 1145, 1145, 1156, 1156, 1635, 1635, 1645, 1645, 3492, 3492, 3498, 3498, 3552, 3552, 3564, 3564], "q = (0, 0, 1/2)": [48, 48, 51, 51, 54, 54, 69, 69, 92, 92, 98, 98, 104, 104, 110, 110, 123, 123, 128, 128, 133, 133, 150, 150, 152, 152, 160, 160, 163, 163, 169, 169, 172, 172, 181, 181, 187, 187, 197, 197, 201, 201, 207, 207, 223, 223, 229, 229, 235, 235, 254, 254, 260, 260, 266, 266, 299, 299, 309, 309, 330, 330, 332, 332, 341, 341, 387, 387, 392, 392, 417, 417, 427, 427, 437, 437, 439, 439, 483, 483, 490, 490, 509, 509, 522, 522, 536, 536, 547, 547, 549, 549, 560, 560, 562, 562, 582, 582, 601, 601, 615, 615, 656, 656, 666, 666, 680, 680, 703, 703, 738, 738, 744, 744, 962, 962, 979, 979, 989, 989, 1004, 1004, 1008, 1008, 1028, 1028, 1035, 1035, 1068, 1068, 1105, 1105, 1112, 1112, 1143, 1143, 1154, 1154, 1635, 1635, 1645, 1645, 3493, 3493, 3499, 3499, 3551, 3551, 3562, 3562]}, "dispersion_cm-1": {"(ζ, 0, 0)": {"ζ = 0": [0, 0, 0, 48, 53, 54, 62, 63, 83, 90, 97, 105, 106, 110, 111, 115, 119, "…", 3500, 3550, 3555, 3556, 3566], "ζ = 1/2*": [33, 41, 49, 52, 54, 59, 64, 73, 77, 87, 94, 98, 105, 107, 107, "…", 3500, 3550, 3555, 3557, 3566], "ζ = 1": [41, 48, 49, 53, 59, 66, 68, 74, 81, 91, 97, 98, 106, 106, 107, "…", 3500, 3550, 3555, 3558, 3568]}, "(0, ζ, 0)": {"ζ = 0": [0, 0, 0, 48, 53, 53, 60, 62, 84, 90, 97, 105, 106, 110, 111, 115, 119, "…", 3502, 3550, 3556, 3565, 3585], "ζ = 1/2*": [41, 41, 48, 51, 57, 66, 73, 76, 90, 90, 95, 97, 104, 105, 110, "…", 3501, 3553, 3553, 3564, 3578], "ζ = 1": [41, 48, 49, 53, 59, 66, 68, 74, 81, 91, 97, 98, 106, 106, 107, "…", 3500, 3550, 3555, 3558, 3568]}, "(0, 0, ζ)": {"ζ = 0": [0, 0, 0, 48, 53, 56, 61, 62, 83, 90, 97, 105, 107, 110, 111, 115, 119, "…", 3500, 3550, 3555, 3556, 3566], "ζ = 1/4*": [29, 33, 47, 49, 52, 58, 62, 70, 80, 94, 97, 103, 103, 105, 111, "…", 3500, 3550, 3553, 3559, 3565], "ζ = 1/2": [48, 48, 51, 51, 54, 54, 69, 69, 92, 92, 98, 98, 104, 104, 110, 110, 123, 123, 128, 128, 133, 133, 150, 150, 152, 152, 160, 160, 163, 163, "…", 1645, 1645, 3493, 3493, 3499, 3499, 3551, 3551, 3562, 3562]}}, "density_of_states": {"bin_width_cm-1": 200, "percent_of_modes": [27, 19, 20, 10, 5, 11, 0, 0, 3, 0, 0, 0, 0, 0, 0, 0, 0, 5]}, "mean_frequency_cm-1": 656, "mean_frequency_by_element_cm-1": {"Cs": 63, "Mn": 191, "Ga": 246, "H": 1687, "P": 647, "O": 498}, "debye_temperature_of_the_mean_frequency_K": 1259, "widest_gap_cm-1": 1843, "branch_groups": [{"branches": 78, "range_cm-1": [0, 454], "kinetic_energy_percent": {"O": 61, "Ga": 14}}, {"branches": 4, "range_cm-1": [480, 493], "kinetic_energy_percent": {"O": 86}}, {"branches": 20, "range_cm-1": [508, 625], "kinetic_energy_percent": {"O": 54, "H": 25, "P": 17}}, {"branches": 8, "range_cm-1": [651, 713], "kinetic_energy_percent": {"O": 50, "H": 32, "P": 15}}, {"branches": 4, "range_cm-1": [735, 747], "kinetic_energy_percent": {"H": 88}}, {"branches": 24, "range_cm-1": [955, 1162], "kinetic_energy_percent": {"O": 70, "P": 29}}, {"branches": 2, "range_cm-1": [1633, 1638], "kinetic_energy_percent": {"H": 93}}, {"branches": 2, "range_cm-1": [1644, 1647], "kinetic_energy_percent": {"H": 93}}, {"branches": 4, "range_cm-1": [3490, 3504], "kinetic_energy_percent": {"H": 96}}, {"branches": 4, "range_cm-1": [3550, 3585], "kinetic_energy_percent": {"H": 92}}], "zero_point_energy_meV_per_atom": 122.1, "vibrational_free_energy_meV_per_atom": {"50 K": 122, "100 K": 120, "200 K": 112, "298 K": 98, "600 K": 24, "1000 K": -121}, "vibrational_entropy_J_per_K_mol_atoms": {"50 K": 1.5, "100 K": 4.7, "200 K": 11.2, "298 K": 16.7, "600 K": 29.3, "1000 K": 40.3}, "isochoric_heat_capacity_J_per_K_mol_atoms": {"50 K": 2.9, "100 K": 6.8, "200 K": 12.1, "298 K": 15.4, "600 K": 20.3, "1000 K": 22.4}, "isochoric_specific_heat_at_298_K_J_per_g_K": 0.596, "mean_on_site_force_constant_N_per_m": {"Cs": 37, "Mn": 155, "Ga": 331, "H": 269, "P": 1019, "O": 387}, "rms_displacement_along_one_axis_at_298_K_Å": {"Cs": 0.135, "Mn": 0.094, "Ga": 0.072, "H": 0.179, "P": 0.076, "O": 0.106}, "rms_displacement_along_one_axis_at_0_K_Å": {"Cs": 0.047, "Mn": 0.046, "Ga": 0.037, "H": 0.143, "P": 0.041, "O": 0.062}, "rms_displacement_by_axis_at_298_K_Å": {"Cs": {"a": 0.142, "b": 0.105, "c": 0.15}, "Mn": {"a": 0.085, "b": 0.087, "c": 0.101}, "Ga": {"a": 0.076, "b": 0.07, "c": 0.071}, "H": {"a": 0.189, "b": 0.177, "c": 0.184}, "P": {"a": 0.073, "b": 0.077, "c": 0.072}, "O": {"a": 0.107, "b": 0.103, "c": 0.107}}}, "structure": {"cell": {"a": 13.51, "b": 10.38, "c": 8.91, "beta": 108.99}, "sites": [["Cs", "4e", 0, 0.1397, 0.25], ["Mn", "4e", 0, 0.7836, 0.25], ["Ga", "8f", 0.1705, 0.4256, 0.5756], ["H", "8f", 0.1654, 0.1212, 0.007], ["H", "8f", 0.1578, 0.2671, 0.0522], ["P", "4e", 0, 0.5047, 0.25], ["P", "8f", 0.2111, 0.1286, 0.6713], ["O", "8f", 0.0561, 0.4157, 0.3888], ["O", "8f", 0.0747, 0.4018, 0.7046], ["O", "8f", 0.0995, 0.1064, 0.6666], ["O", "8f", 0.1186, 0.1953, 0.9898], ["O", "8f", 0.208, 0.4118, 0.1664], ["O", "8f", 0.2295, 0.0477, 0.5376], ["O", "8f", 0.2369, 0.2721, 0.6575]], "relaxed_in": "r²SCAN+U (U = 1.7 eV on Mn)", "starting_structure": "a measured one from the Crystallography Open Database"}, "ground_state": {"method": "r²SCAN+U", "program": "dft", "energy_above_hull_meV_per_atom": 0, "magnetic_order": "ferromagnetic", "kind_of_order_is_decided_in_this_method": false}, "notes_on_the_results": {"notes": ["The zone's boundary is listed only where a wave doubles the cell. The softest mode there has 63% of its kinetic energy on Cs and 19% on O. Cs moves furthest.", "The forces are those of its calculated ferromagnetic order at 0 K.", "The remaining notes are on the crystal's structure and ground state.", "The magnetic order is undecided, since the lowest states are too close to rank with confidence.", "The gap depends on the order: in r²SCAN+U and on the same k-points, another state, with opposed spins and no net moment, has a gap that is 0.06 eV wider."]}, "run_times": {"this_property": ["r²SCAN+U single point, 344 runs (spin-polarised): from 34 s (50 atoms, 32 k-points) to 3.1 min (100 atoms, 16 k-points) on 16 vCPUs, summing to 9.4 h.", "PBEsol+U single point, 2 runs (50 atoms, spin-polarised): 14 s (18 k-points) and 42 s (72 k-points) on 16 vCPUs (Intel Xeon).", "PBEsol+U relaxation (50 atoms, 18 k-points, spin-polarised, 7 steps): 42 s on 16 vCPUs (Intel Xeon).", "PBEsol+U single point with band energies, 2 runs (50 atoms, 72 k-points, spin-polarised): 37 s (bands at 15 k-points) and 1.8 min (bands at 69 k-points) on 16 vCPUs (Intel Xeon).", "PBEsol+U DFPT permittivity and Born charges with their ground state (50 atoms, 18 k-points, further k-points of its own for the field's response, spin-polarised): 3.1 min on 16 vCPUs (Intel Xeon).", "phonopy, phonon spectrum and thermal properties from given force constants (50 atoms): 23 s on 4 vCPUs (AMD EPYC).", "phonopy, phonon density of states from given force constants (50 atoms): 8 s on 4 vCPUs (AMD EPYC).", "phonopy, phonon dispersion from given force constants (50 atoms): 3 s on 4 vCPUs (AMD EPYC).", "Together these used 152 vCPU-hours."]}}